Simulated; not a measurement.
{"formula": "Sr2ZnAsP", "space_group": "Cmc2_1", "property": "Seebeck coefficient against doping and temperature", "of": {"carriers": "holes"}, "method": {"name": "Boltzmann equation at a constant relaxation time, on r²SCAN's bands with spin–orbit coupling and without rVV10", "program": "The DFT code and BoltzTraP2 26.3.1", "known_error": "In our only tests with gaps over 1 eV in r²SCAN, on three oxides and TiCoSb, whose gaps reach 2.2 eV, it fell short of all 14 measured coefficients, typically by a third. Our checks add no k-points between the lines that a note describes, so a value can occasionally be off by several times what they show, above all where many bands cross near an edge, as in a supercell."}, "notes": ["Each mass is that of one parabolic band with as many holes and the same conductivity or Seebeck coefficient.", "The values without an axis are for grains of all orientations side by side.", "While one sign of carrier conducts, the coefficient depends on how the relaxation time changes with energy, and not on its length. The second set of values has scattering in proportion to the density of states, which in doped crystals missed measurements by more, nearly always falling short, and sometimes had the wrong sign.", "Doping only moves the Fermi level in the static crystal's bands, which is crude at 10²¹ per cm³. Phonon drag and polarons are left out, and whether the crystal can be so doped or so heated isn't calculated."], "caution": "The crystal's structure or ground state is in some doubt; see the notes after the results.", "structure": {"cell": {"a": 4.272, "b": 16.475, "c": 7.34}, "sites": [["Sr", "4a", 0, 0.0316, 0], ["Sr", "4a", 0, 0.2026, 0.3164], ["Zn", "4a", 0, 0.4063, 0.1376], ["As", "4a", 0, 0.1667, 0.7267], ["P", "4a", 0, 0.4394, 0.7967]], "relaxed_in": "r²SCAN+rVV10", "starting_structure": "a calculated one from the Open Quantum Materials Database"}, "values": {"net_doping_per_cm3": [1e+18, 1e+19, 1e+20, 1e+21], "seebeck_coefficient_microvolt_per_K": {"300 K": [404, 216, 86, 41], "600 K": [526, 332, 169, 76], "900 K": [606, 415, 235, 104]}, "seebeck_coefficient_with_scattering_by_density_of_states_microvolt_per_K": {"300 K": [340, 154, 25, 7], "600 K": [438, 243, 75, 12], "900 K": [495, 308, 127, 23]}, "seebeck_coefficient_by_axis_microvolt_per_K": {"a": {"300 K": [398, 209, 77, 38], "600 K": [513, 319, 156, 73], "900 K": [592, 401, 223, 103]}, "b": {"300 K": [413, 226, 99, 32], "600 K": [540, 345, 178, 65], "900 K": [614, 420, 236, 95]}, "c": {"300 K": [421, 234, 102, 57], "600 K": [560, 366, 202, 91], "900 K": [639, 453, 269, 115]}}, "conductivity_over_relaxation_time_1e18_per_ohm_m_s": {"300 K": [0.065, 0.62, 4.7, 29], "600 K": [0.05, 0.49, 4.2, 28], "900 K": [0.04, 0.39, 3.6, 25]}, "conductivity_over_relaxation_time_by_axis_1e18_per_ohm_m_s": {"a": {"300 K": [0.13, 1.3, 8.8, 45], "600 K": [0.095, 0.92, 7.5, 43], "900 K": [0.071, 0.7, 6.2, 40]}, "b": {"300 K": [0.039, 0.37, 3.3, 20], "600 K": [0.033, 0.33, 3.0, 19], "900 K": [0.028, 0.27, 2.6, 18]}, "c": {"300 K": [0.023, 0.23, 2.2, 22], "600 K": [0.022, 0.22, 2.1, 21], "900 K": [0.021, 0.21, 2.0, 19]}}, "undoped_seebeck_coefficient_microvolt_per_K": {"600 K": -282, "900 K": -209}, "undoped_seebeck_coefficient_with_scattering_by_density_of_states_microvolt_per_K": {"600 K": -610, "900 K": -391}, "undoped_seebeck_coefficient_by_axis_microvolt_per_K": {"a": {"600 K": -163, "900 K": -212}, "b": {"600 K": -89, "900 K": 127}, "c": {"600 K": -657, "900 K": -402}}, "undoped_conductivity_over_relaxation_time_1e18_per_ohm_m_s": {"600 K": 6.2e-05, "900 K": 0.0046}, "undoped_conductivity_over_relaxation_time_by_axis_1e18_per_ohm_m_s": {"a": {"600 K": 0.0001, "900 K": 0.0081}, "b": {"600 K": 3.5e-05, "900 K": 0.0022}, "c": {"600 K": 5e-05, "900 K": 0.0037}}, "undoped_carriers_of_each_sign_per_cm3": {"600 K": 460000000000000.0, "900 K": 4.3e+16}, "fermi_level_below_the_valence_band_top_eV": {"300 K": [-0.06, 0.01, 0.12, 0.34], "600 K": [-0.18, -0.06, 0.09, 0.33], "900 K": [-0.34, -0.16, 0.03, 0.31]}, "conductivity_mass_in_electron_masses": {"300 K": [0.43, 0.46, 0.6, 0.97], "600 K": [0.56, 0.58, 0.67, 1.0], "900 K": [0.71, 0.72, 0.78, 1.1]}, "seebeck_mass_in_electron_masses": {"300 K": [0.5, 0.51, 0.65, 1.4], "600 K": [0.64, 0.66, 0.79, 1.3], "900 K": [0.83, 0.84, 0.93, 1.3]}, "highest_power_factor_over_relaxation_time_1e10_W_per_m_K2_s": {"300 K": 5.1, "600 K": 16, "900 K": 29}, "doping_at_that_power_factor_per_cm3": {"300 K": 7e+20, "600 K": 7e+20, "900 K": 6e+20}, "seebeck_coefficient_at_that_power_factor_microvolt_per_K": {"300 K": 47, "600 K": 91, "900 K": 127}, "with_a_coefficient_of_at_least_100_microvolt_per_K": {"highest_power_factor_over_relaxation_time_1e10_W_per_m_K2_s": {"300 K": 3.4, "600 K": 16}, "doping_at_that_power_factor_per_cm3": {"300 K": 5e+19, "600 K": 5e+20}, "seebeck_coefficient_at_that_power_factor_microvolt_per_K": {"300 K": 117, "600 K": 100}}, "gap_of_these_bands_eV": 1.11}, "ground_state": {"method": "r²SCAN+rVV10", "program": "dft", "energy_above_hull_meV_per_atom": 9, "magnetic_order": "none"}, "notes_on_the_results": {"notes": ["The bands have a gap of 1.11 eV, against a gap of 1.13 eV without spin–orbit coupling.", "Within 0.3 eV of their top, the valence bands have maxima at Γ (one valley), at Γ (one valley, 0.15 eV lower) and at Γ (one valley, 0.27 eV lower).", "The sums count the calculated bands' states within 1.2 eV of the band edges, with BoltzTraP2's limit on the Fermi function's argument (fd._FD_XMAX) set to 60. For the second set, our script finds the mean squared velocity at each energy in bins of 0.005 meV, on up to eight randomly shifted k-meshes.", "BoltzTraP2 interpolated the bands from 267 k-points that symmetry leaves distinct, and misses further points near the edges by about 1 meV. The crystal's lattice planes lie up to 8.2 Å apart, so each k-point near a band edge was put on a line of 16 across the zone, at right angles to those planes. As a check, the sums were repeated with lines of half as many, and with a Fourier series that is smoother from one line to the next, each time with other random shifts. That changes the given tables of Seebeck coefficients and conductivities by 1% or less, with a coefficient's size taken as at least 86 μV/K and at most 500.", "The undoped values hang on the gap, and the coefficient above all on the assumption that electrons and holes have the same relaxation time. At 600 and 900 K they hold only for a perfect crystal, since a real one's defects can outnumber so few carriers. At 300 K so few carriers cross the gap that they aren't given.", "The highest power factor is sought among the dopings of 10¹⁷ to 10²¹ per cm³ that give the coefficient the carriers' own sign, and leave the Fermi level within 0.5 eV of the gap. At 300 and 600 K its coefficient is under 100 μV/K in size, so the carriers' own conduction of heat would leave a poor thermoelectric.", "The remaining notes are on the crystal's structure and ground state.", "Another structure of this formula, one from OQMD in space group Cmc2_1 too but with its atoms arranged differently, lies 9 meV per atom below the crystal.", "At its size, the gap in r²SCAN+rVV10 is typically 20 to 40% too narrow, by our tests, and can be under half the real one."]}, "run_times": {"this_property": ["r²SCAN single point, 2 runs (10 atoms): 12 s (40 k-points) and 18 s (160 k-points) on 4 vCPUs (AMD EPYC).", "r²SCAN single point with band energies, 2 runs (10 atoms, 40 k-points): 11 s (bands at 8 k-points) and 24 s (bands at 66 k-points) on 4 vCPUs (AMD EPYC).", "r²SCAN+SOC single point with band energies, 3 runs (10 atoms, 40 k-points): from 33 s (bands at 37 k-points) to 38 s (bands at 61 k-points) on 16 vCPUs (Intel Xeon), summing to 1.7 min.", "r²SCAN+SOC single point with band energies (10 atoms, 40 k-points, bands at 149 k-points): 4.6 min on 4 vCPUs (Intel Xeon).", "BoltzTraP2, band interpolation and Boltzmann transport, 3 runs (10 atoms, 18 bands): from 40 s to 42 s (both of those: 267 irreducible k-points) on 4 vCPUs (Intel Xeon), summing to 2.1 min.", "BoltzTraP2, band interpolation and search for valleys (10 atoms, 18 bands, 124 irreducible k-points): 4 s on 4 vCPUs (AMD EPYC).", "Together these used 59 vCPU-minutes."]}}